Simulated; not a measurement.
{"formula": "CeCdPN", "space_group": "R-3m", "property": "relaxed structure and formation energy", "method": {"name": "r²SCAN", "program": "dft", "known_error": "On compounds other than oxides and halides in our tests, it missed measured formation enthalpies by 0.06 eV per atom and volumes by 1.6% on average. Its competing phases and elements may have used any of our builds. Put on one zero, their energies agreed within 0.13 meV per atom in nine of ten, but about one magnetic run in fifty ended in another state."}, "notes": ["A learned potential took the relaxation's first steps, and DFT finished it. No distortion of lower symmetry was looked for, except any that an order of spins or orbitals brings, so the crystal may be unstable against one.", "The hull is built from a list of measured and predicted phases of these elements, in the same method. Most of those were relaxed by a learned potential and then loosely by DFT, which in a few left the potential's cell as it was.", "The formation energy is relative to fcc Ce, hcp Cd, black P (measured enthalpies usually start from red P or else from white P, which lies higher) and N₂ molecules.", "Our list of phases has no other structure of this formula, so none was compared."], "caution": "Some of these results are doubtful; see the notes after them.", "values": {"formation_energy_eV_per_atom": -1.051, "energy_above_hull_meV_per_atom": 84, "cohesive_energy_eV_per_atom": 4.36, "band_gap_eV": 0.63, "gap_is_direct": false, "least_direct_gap_eV": 0.71, "density_g_per_cm3": 6.46, "volume_Å3_per_atom": 19.12, "magnetic_order": "none", "dimensions_of_bonding": 3, "is_polar": false, "nearest_neighbours_Å": {"Ce–N": 2.19, "Cd–P": 2.53}, "neighbours": {"Ce": "4 N (1 at 2.19 and 3 at 2.42 Å), 3 P at 3.11 Å and 3 Ce at 3.60 Å", "Cd": "4 P (3 at 2.53 and 1 at 2.88 Å) and 3 Cd at 3.08 Å [CdP₄ tetrahedron, uneven bonds]", "P": "4 Cd (3 at 2.53 and 1 at 2.88 Å) and 3 Ce at 3.11 Å", "N": "4 Ce (1 at 2.19 and 3 at 2.42 Å)"}, "shortest_distances_of_other_pairs_Å": {"Ce–Cd": 3.76}, "lowest_mixture_of_other_formulas": [{"formula": "CeP", "space_group": "Fm-3m", "share_of_atoms": 0.318, "formation_energy_eV_per_atom": -1.767, "structure_is_from": "the Materials Project"}, {"formula": "Ce2P3N7", "space_group": "C2/c", "share_of_atoms": 0.273, "formation_energy_eV_per_atom": -1.231, "structure_is_from": "OQMD"}, {"formula": "Cd", "share_of_atoms": 0.25}, {"formula": "Ce2PN4", "space_group": "Pnma", "share_of_atoms": 0.159, "formation_energy_eV_per_atom": -1.49, "structure_is_by_analogy": true}], "energy_above_that_mixture_meV_per_atom": 84}, "structure": {"cell": {"a": 4.096, "c": 31.585}, "sites": [["Ce", "6c", 0, 0, 0.1237], ["Cd", "6c", 0, 0, 0.302], ["P", "6c", 0, 0, 0.3932], ["N", "6c", 0, 0, 0.1929]], "relaxed_in": "r²SCAN", "before_relaxation": {"source": "a calculated one from the Alexandria database", "space_group": "R-3m", "cell": {"a": 4.11, "c": 31.75}, "sites": [["Ce", "6c", 0, 0, 0.1237], ["Cd", "6c", 0, 0, 0.3019], ["P", "6c", 0, 0, 0.394], ["N", "6c", 0, 0, 0.193]]}}, "notes_on_the_results": {"notes": ["With a gap as narrow as this crystal's, r²SCAN can put the wrong valley lowest, as it does in Ge.", "Through its 3 P and 4 N, Ce shares edges with 9 Ce and 3 Cd, and corners with 6 Cd. Through its 4 P, Cd shares edges with 3 Ce and 3 Cd, and corners with 6 Ce and 6 Cd (Cd–P–Cd 108°).", "No moments survive from a start with parallel spins.", "The band gap is indirect, from the zone-boundary point k = (0, 0, 1.5) to Γ. At their nearest, the two edges' k-points lie 0.30 Å⁻¹ apart. The least direct gap lies at Γ. Here k is in the reciprocal axes of the conventional cell.", "At its size, the gap in r²SCAN is typically 20 to 40% too narrow, by our tests, and can be under half the real one."]}, "run_times": {"relaxation_and_ground_state": ["The learned potential PET-MAD, first guess at the structure, which DFT may not use (8 atoms): 10 s on 4 vCPUs (AMD EPYC).", "r²SCAN single point, 3 runs (8 atoms): from 15 s (338 k-points) to 18 s (100 k-points, spin-polarised) on 4 vCPUs (Intel Xeon), summing to 50 s.", "r²SCAN relaxation (8 atoms, 121 k-points, 6 steps): 15 s on 4 vCPUs (Intel Xeon).", "r²SCAN single point with band energies, 2 runs (8 atoms, 169 k-points): 12 s (bands at 6 k-points) and 21 s (bands at 88 k-points) on 4 vCPUs (Intel Xeon).", "Together these used 7.2 vCPU-minutes."]}}